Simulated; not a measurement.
{"material": "amorphous SiO₂/largely crystalline HfO₂ with an oxide layer of 75% Al and 25% Li", "family": "dipole layers between amorphous silica and largely crystalline hafnia", "design": {"dopant": "Al", "codopant": "Li", "share": 25}, "added_cations_1e14_per_cm2": {"Al": 5.44, "Li": 1.81}, "method": "Learned potentials made this structure. NEP89 quenched the two films, and PET-MAD relaxed them, and then, with every mass set to 25 u, melted the middle of the stack at 5000 K, held it at 3200 K for 4.5 ps, cooled it to 1400 K in 9 ps and then to 100 K, and relaxed it. r²SCAN at 500 eV (PAW, Γ point, dipole correction) then relaxed it for up to 12 steps, towards 0.12 eV/Å. Atoms tagged 0 stayed where the potentials put them, and those tagged 2 moved as one body. The undoped stacks' and crystalline oxides' values were calculated beforehand in the DFT code, with the same PAW files. A threshold shift is the vacuum step of a blank, which is the same stack with a layer of HfO₂, less this stack's.", "check_against_measurements": "This method missed its check: for six elements, differences between mean shifts were 0.32 V off, where 0.25 was allowed and predicting no change gives 0.44. That supports a large change's direction, and not its size. The other quantities are unchecked. Measured with Al alone, in other stacks: +40 mV for each 10¹⁴/cm² (Suarez-Segovia et al., IEEE Electron Device Letters), and +0.12 V for 0.56 nm of its oxide (Zheng et al., IEEE Transactions on Electron Devices, 2022). No measured shift was compared for Li.", "limits": "There is no silicon channel, gate metal or fixed charge, and the layer was put at the interface by hand. The potentials have no explicit long-range electrostatics. PET-MAD's energies favour large dipoles more than r²SCAN's do, so it probably exaggerates differences between layers. The slab's free faces can set its gap. The melt's height is fixed by an assumed volume for each oxide, which the added thickness mostly repeats.", "note": "This is one small glass. Its step scatters from glass to glass by 0.6 to 1.2 V, depending on the layer, so only the mean of many is a prediction. A state's shares are as the DFT code divides it among the atoms, and another division would give other shares.", "zero_of_the_shifts": "The blank only adds HfO₂ to HfO₂, which should shift nothing, yet its vacuum step lies 0.26 ± 0.05 V from that of the stack with no layer, for an unknown cause. So the zero of these shifts is unsure by about that much, and those from the blank were mostly more negative than the measured ones.", "threshold_shift_of_all_cells_V": {"mean": -0.305, "standard_error": 0.081, "cells": 128, "mean_from_the_stack_with_no_layer": -0.041}, "r2SCAN": {"vacuum_step_hafnia_less_silica_eV": -1.821, "slab_gap_eV": 4.197, "highest_filled_state_shares": {"O": 0.94, "Si": 0.01, "Hf": 0.03, "Al": 0.02, "Li": 0.0}, "lowest_empty_state_shares": {"O": 0.4, "Si": 0.0, "Hf": 0.59, "Al": 0.0, "Li": 0.0}, "threshold_shift_V": 0.676, "largest_force_left_eV_per_angstrom": 0.045, "dopants": {"Al": {"effective_coordination_number": 3.93, "oxygen_bond_angstrom": 1.769, "share_of_its_oxygens_on_Si": 0.52, "share_of_its_oxygens_on_Hf": 0.48}, "Li": {"effective_coordination_number": 2.67, "oxygen_bond_angstrom": 1.977, "share_of_its_oxygens_on_Si": 0.25, "share_of_its_oxygens_on_Hf": 0.75}}, "Si_O_Si_bridges": 43, "oxygens_on_one_Si": 10, "O_O_bonds": 0}, "structure_from_the_learned_potentials": {"cell_angstrom": [10.5, 10.5, 28.0], "elements": "O O O O O O O O O Si O O Si Si O Si Si Si O O O O O O O Si O O O O O Si O O O O O O O O O O Si Si Si O Si O O O Si O O O Si Si O O Si Si Si O Si O Si Si O O Si O Si Si O Hf O O Hf Hf Hf O O Hf Hf O O O O Hf O O O O Hf Hf Hf Hf Hf O O O O Hf Hf O O O Hf O Hf O O O Hf Hf O O Hf O O Hf O Hf O O O Hf Hf O O O O O O Hf O O O O O O O O O O Al Al O O O O Al Li Al O Li O Al O O O O Al", "tags": "011011101101010001010010001001110010000111001101111111010001000001001111211122121221111211221111112221122222122211212222221212211111221222121111111111111111111111", "positions_angstrom": [[2.528, 2.356, 7.812], [2.312, 7.185, 10.954], [9.455, 10.397, 10.85], [9.384, 2.866, 5.539], [0.827, 0.872, 12.217], [0.099, 3.372, 12.58], [0.227, 9.301, 13.166], [5.701, 1.542, 8.197], [4.172, 2.363, 10.31], [2.372, 8.281, 9.78], [9.777, 0.232, 5.809], [2.636, 2.709, 12.354], [1.121, 2.605, 8.586], [6.56, 2.365, 12.31], [4.651, 5.591, 5.269], [5.046, 5.304, 8.423], [5.757, 1.38, 6.584], [10.019, 9.332, 9.761], [10.267, 6.33, 7.624], [6.239, 0.988, 13.058], [6.161, 8.542, 7.927], [0.676, 4.146, 8.429], [1.858, 5.571, 13.052], [8.3, 8.687, 6.257], [2.06, 7.514, 8.41], [2.782, 2.344, 6.193], [4.112, 6.86, 12.865], [6.246, 7.569, 5.484], [6.214, 5.723, 7.392], [9.472, 7.875, 10.255], [1.151, 9.363, 9.892], [8.991, 6.5, 10.985], [2.756, 3.814, 5.505], [6.211, 10.37, 6.11], [6.728, 2.134, 10.675], [10.495, 1.789, 7.744], [9.468, 9.701, 8.263], [2.093, 6.323, 6.1], [4.251, 1.66, 5.971], [3.846, 8.954, 9.521], [1.126, 2.36, 10.176], [6.26, 8.781, 10.448], [6.706, 8.83, 6.43], [8.045, 3.649, 6.125], [2.946, 6.132, 12.032], [3.54, 4.864, 11.161], [3.29, 5.213, 6.088], [8.114, 9.165, 12.542], [7.802, 3.168, 12.998], [4.936, 6.636, 9.358], [1.622, 10.22, 13.114], [5.691, 4.043, 9.183], [5.851, 8.752, 13.046], [9.7, 6.082, 12.334], [1.117, 7.121, 7.139], [3.902, 3.349, 11.585], [1.428, 1.684, 5.544], [7.371, 4.934, 5.297], [9.78, 4.975, 8.391], [1.138, 2.413, 11.803], [6.162, 5.963, 5.786], [6.855, 2.518, 6.149], [9.676, 9.382, 6.692], [8.59, 4.231, 7.565], [10.389, 1.69, 6.113], [5.289, 8.23, 9.262], [3.717, 4.89, 7.618], [0.492, 8.458, 6.447], [6.869, 8.283, 11.84], [9.133, 5.35, 9.839], [5.604, 2.464, 9.536], [9.521, 10.178, 12.472], [3.525, 8.948, 22.731], [3.554, 4.086, 17.486], [3.796, 8.709, 15.129], [5.407, 8.021, 16.99], [1.776, 2.547, 22.301], [1.777, 7.796, 22.298], [0.212, 4.036, 16.751], [7.028, 6.507, 22.667], [3.483, 2.652, 18.898], [3.525, 5.132, 21.2], [5.276, 7.795, 22.299], [8.835, 10.423, 17.234], [10.165, 5.181, 14.931], [5.128, 5.392, 17.005], [7.017, 5.353, 18.981], [0.03, 10.382, 21.2], [9.238, 7.56, 16.672], [10.383, 2.594, 18.189], [0.024, 3.698, 22.724], [5.275, 9.262, 20.911], [1.803, 1.417, 18.61], [5.276, 1.507, 18.532], [5.395, 6.727, 18.576], [10.496, 9.182, 17.467], [6.898, 4.041, 16.87], [7.183, 9.514, 15.322], [0.027, 6.508, 22.667], [3.528, 1.258, 22.673], [1.777, 4.011, 20.909], [6.925, 9.431, 17.227], [3.628, 9.105, 17.028], [8.779, 9.266, 20.907], [1.778, 1.285, 20.719], [8.78, 6.537, 20.713], [8.776, 2.545, 22.294], [0.027, 8.949, 22.725], [8.773, 1.382, 18.624], [7.024, 3.696, 22.72], [5.273, 1.283, 20.713], [7.028, 1.256, 22.664], [8.842, 6.536, 18.622], [1.774, 6.715, 18.588], [5.276, 6.534, 20.715], [5.268, 3.391, 12.486], [5.275, 2.546, 22.294], [8.776, 4.014, 20.906], [8.782, 1.286, 20.711], [0.026, 5.131, 21.199], [1.779, 6.533, 20.715], [7.027, 10.38, 21.198], [0.093, 0.124, 19.112], [3.526, 3.699, 22.726], [1.832, 5.25, 17.057], [7.025, 5.131, 21.198], [3.526, 10.381, 21.204], [0.101, 5.364, 19.04], [5.141, 2.885, 16.966], [2.072, 2.717, 16.71], [3.521, 5.34, 19.08], [3.377, 0.115, 18.926], [1.779, 9.26, 20.907], [8.778, 7.798, 22.295], [6.969, 0.175, 19.052], [3.526, 6.506, 22.67], [0.027, 1.257, 22.67], [5.274, 4.012, 20.904], [3.591, 7.795, 18.668], [7.027, 8.947, 22.724], [7.196, 2.625, 18.404], [1.374, 0.244, 16.948], [8.877, 5.008, 17.139], [5.203, 0.075, 17.135], [7.039, 10.131, 13.752], [8.856, 2.402, 14.272], [10.43, 2.491, 15.278], [1.708, 8.161, 17.077], [2.894, 9.462, 12.546], [10.47, 7.891, 18.958], [1.324, 1.466, 15.644], [5.595, 6.76, 15.526], [8.844, 6.138, 15.648], [8.868, 0.726, 13.559], [7.08, 4.935, 13.417], [7.429, 6.779, 11.563], [0.25, 5.04, 13.216], [7.841, 2.853, 15.659], [2.011, 0.514, 14.44], [7.254, 7.872, 18.603], [7.21, 5.701, 15.238], [4.077, 8.512, 13.428]]}, "structure_after_r2SCAN": {"cell_angstrom": [10.5, 10.5, 28.0], "elements": "O O O O O O O O O Si O O Si Si O Si Si Si O O O O O O O Si O O O O O Si O O O O O O O O O O Si Si Si O Si O O O Si O O O Si Si O O Si Si Si O Si O Si Si O O Si O Si Si O Hf O O Hf Hf Hf O O Hf Hf O O O O Hf O O O O Hf Hf Hf Hf Hf O O O O Hf Hf O O O Hf O Hf O O O Hf Hf O O Hf O O Hf O Hf O O O Hf Hf O O O O O O Hf O O O O O O O O O O Al Al O O O O Al Li Al O Li O Al O O O O Al", "tags": "011011101101010001010010001001110010000111001101111111010001000001001111211122121221111211221111112221122222122211212222221212211111221222121111111111111111111111", "positions_angstrom": [[2.528, 2.356, 7.812], [2.306, 7.101, 10.912], [9.443, 10.365, 10.807], [9.384, 2.866, 5.539], [0.884, 0.788, 12.12], [0.122, 3.273, 12.55], [0.273, 9.203, 13.047], [5.701, 1.542, 8.197], [4.2, 2.293, 10.305], [2.382, 8.253, 9.79], [9.777, 0.232, 5.809], [2.673, 2.651, 12.352], [1.121, 2.605, 8.586], [6.598, 2.305, 12.253], [4.651, 5.591, 5.269], [5.046, 5.304, 8.423], [5.757, 1.38, 6.584], [10.027, 9.295, 9.739], [10.267, 6.33, 7.624], [6.269, 0.931, 13.0], [6.161, 8.542, 7.927], [0.676, 4.146, 8.429], [1.91, 5.483, 13.009], [8.3, 8.687, 6.257], [2.06, 7.514, 8.41], [2.782, 2.344, 6.193], [4.175, 6.761, 12.759], [6.246, 7.569, 5.484], [6.214, 5.723, 7.392], [9.48, 7.838, 10.245], [1.153, 9.327, 9.908], [9.025, 6.456, 10.98], [2.756, 3.814, 5.505], [6.211, 10.37, 6.11], [6.761, 2.103, 10.625], [10.495, 1.789, 7.744], [9.468, 9.701, 8.263], [2.093, 6.323, 6.1], [4.251, 1.66, 5.971], [3.857, 8.934, 9.536], [1.168, 2.344, 10.16], [6.317, 8.712, 10.408], [6.706, 8.83, 6.43], [8.045, 3.649, 6.125], [2.973, 6.049, 11.964], [3.549, 4.779, 11.094], [3.29, 5.213, 6.088], [8.142, 9.063, 12.476], [7.862, 3.096, 12.894], [4.934, 6.624, 9.364], [1.678, 10.115, 12.971], [5.68, 4.04, 9.19], [5.858, 8.694, 12.964], [9.766, 6.035, 12.312], [1.117, 7.121, 7.139], [3.93, 3.284, 11.565], [1.428, 1.684, 5.544], [7.371, 4.934, 5.297], [9.78, 4.975, 8.391], [1.186, 2.34, 11.776], [6.162, 5.963, 5.786], [6.855, 2.518, 6.149], [9.676, 9.382, 6.692], [8.59, 4.231, 7.565], [10.389, 1.69, 6.113], [5.295, 8.212, 9.253], [3.717, 4.89, 7.618], [0.492, 8.458, 6.447], [6.889, 8.192, 11.799], [9.142, 5.308, 9.844], [5.618, 2.456, 9.521], [9.534, 10.067, 12.404], [3.537, 8.528, 22.514], [3.574, 3.716, 17.293], [3.726, 8.572, 14.979], [5.404, 7.677, 16.777], [1.788, 2.127, 22.083], [1.788, 7.376, 22.081], [0.22, 3.79, 16.702], [7.04, 6.087, 22.45], [3.522, 2.263, 18.714], [3.537, 4.712, 20.983], [5.288, 7.376, 22.082], [8.853, 10.066, 17.059], [10.197, 4.955, 14.843], [5.121, 5.05, 16.78], [7.006, 4.959, 18.77], [0.041, 9.963, 20.982], [9.192, 7.274, 16.501], [10.396, 2.231, 18.049], [0.036, 3.278, 22.507], [5.286, 8.843, 20.694], [1.815, 1.058, 18.411], [5.327, 1.171, 18.338], [5.397, 6.356, 18.363], [10.505, 8.839, 17.286], [6.887, 3.724, 16.706], [7.206, 9.316, 15.169], [0.039, 6.088, 22.45], [3.539, 0.838, 22.456], [1.788, 3.592, 20.692], [6.937, 9.076, 17.041], [3.644, 8.794, 16.897], [8.79, 8.847, 20.69], [1.79, 0.865, 20.502], [8.791, 6.118, 20.496], [8.788, 2.125, 22.076], [0.039, 8.53, 22.507], [8.795, 1.022, 18.424], [7.035, 3.276, 22.503], [5.284, 0.864, 20.496], [7.039, 0.837, 22.447], [8.832, 6.209, 18.426], [1.805, 6.372, 18.382], [5.288, 6.115, 20.498], [5.309, 3.345, 12.454], [5.286, 2.126, 22.077], [8.787, 3.595, 20.688], [8.793, 0.867, 20.494], [0.037, 4.712, 20.981], [1.79, 6.114, 20.498], [7.038, 9.96, 20.981], [0.111, -0.272, 18.914], [3.538, 3.279, 22.509], [1.886, 4.95, 16.854], [7.037, 4.712, 20.981], [3.538, 9.961, 20.987], [0.123, 4.944, 18.76], [5.166, 2.538, 16.783], [2.069, 2.403, 16.603], [3.548, 4.954, 18.882], [3.338, -0.298, 18.693], [1.791, 8.84, 20.69], [8.789, 7.378, 22.078], [6.994, -0.208, 18.852], [3.538, 6.087, 22.453], [0.038, 0.837, 22.453], [5.285, 3.593, 20.687], [3.614, 7.416, 18.498], [7.038, 8.528, 22.507], [7.207, 2.252, 18.214], [1.321, -0.062, 16.729], [8.842, 4.715, 16.959], [5.23, -0.261, 16.97], [7.074, 10.067, 13.665], [8.924, 2.298, 14.132], [10.443, 2.282, 15.173], [1.73, 7.843, 16.92], [2.934, 9.349, 12.372], [10.48, 7.496, 18.764], [1.306, 1.223, 15.497], [5.546, 6.393, 15.32], [8.818, 5.85, 15.481], [8.888, 0.61, 13.482], [7.042, 4.859, 13.19], [7.456, 6.684, 11.558], [0.301, 4.943, 13.157], [7.857, 2.577, 15.507], [2.114, 0.4, 14.281], [7.236, 7.49, 18.432], [7.2, 5.436, 15.04], [4.1, 8.419, 13.308]]}, "run_times": ["melt and quench of 2 cells with the learned potential PET-MAD, 64 runs (162 atoms): 2,732 to 5,122 s each on 4 vCPUs (AMD EPYC, Intel Xeon).", "r²SCAN relaxation, 128 runs (162 atoms): 128 to 1,038 s each on 16 vCPUs (AMD EPYC, Intel Xeon).", "HSE06 single point, 4 runs (162 atoms): 562 to 957 s each on 16 vCPUs (AMD EPYC, Intel Xeon)."]}